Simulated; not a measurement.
{"formula": "CaAgPdF6", "space_group": "C2/c", "property": "Bader charges", "method": {"name": "r²SCAN, with Bader's analysis of the density", "program": "our DFT code", "known_error": "In our tests on over 100 crystals, our DFT code's and VASP's mean charges of an element differed by 0.01 e in the median, and by about 0.3 e at most, in perchlorates, where our DFT code's match a calculation with all the electrons."}, "notes": ["Sites are numbered by element in the order of the structure's list, and are given only where an element's atoms differ by 0.05 e or more.", "A Bader charge is not an oxidation state: in a salt it's usually smaller, and in an alloy it also counts how the atoms share the space.", "Our own script averages the atoms' charges, and gives any maximum of the density on a bond between two like atoms of a non-metal or metalloid to those atoms.", "The remaining notes are on the crystal's structure and ground state.", "r²SCAN can choose the wrong magnetic order, or give one to a crystal that really has none."], "caution": "The crystal's structure or ground state is in some doubt; see the notes after the results.", "values": {"mean_charges_e": {"Ag": 0.91, "Ca": 1.69, "Pd": 1.54, "F": -0.69}, "charges_of_unlike_sites_e": {"F1": -0.67, "F2": -0.67, "F3": -0.73}, "mean_basin_volumes_Å3": {"Ag": 19.5, "Ca": 12.3, "Pd": 12.9, "F": 15.1}}, "structure": {"cell": {"a": 5.882, "b": 9.831, "c": 9.373, "beta": 90.02}, "sites": [["Ag", "4a", 0, 0, 0], ["Ca", "4e", 0, 0.3248, 0.25], ["Pd", "4e", 0, 0.6622, 0.25], ["F", "8f", 0.1434, 0.4852, 0.8631], ["F", "8f", 0.1534, 0.1926, 0.8618], ["F", "8f", 0.1824, 0.165, 0.3728]], "relaxed_in": "r²SCAN", "starting_structure": "a calculated one from the Alexandria database"}, "ground_state": {"method": "r²SCAN", "program": "our DFT code", "energy_above_hull_meV_per_atom": 83, "magnetic_order": "antiferromagnetic", "kind_of_order_is_decided_in_this_method": false}, "notes_on_the_results": {"notes": ["The remaining notes are on the crystal's structure and ground state.", "The crystal's relaxation began in space group P-31c with 18 atoms in the primitive cell, and didn't keep that symmetry.", "The magnetic order is undecided, since the states that were compared may fill their orbitals differently.", "Against the structure on which the magnetic orders were first compared, the lowest one's relaxation strains the crystal by up to 2.7% and shifts atoms by up to 0.14 Å.", "Without a U, the gap in r²SCAN of a compound with moments on an open d shell can be several times too narrow."]}, "run_times": {"this_property": ["Our DFT code, r²SCAN single point with Bader charges (36 atoms, 192 k-points, spin-polarised): 1.9 min on 16 vCPUs (AMD EPYC)."]}}